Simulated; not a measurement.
{"formula": "BaTa4O6", "space_group": "P4/mmm", "property": "vacancy", "of": {"defect": "Ta vacancy", "site": ["Ta", "2h", 0.5, 0.5, 0.2553], "charge": 0}, "method": {"name": "r²SCAN supercell, relaxed in a fixed cell", "program": "dft", "known_error": "In 25 pure metals the vacancy's energy was 0.3 eV from the measured one on average and up to 1.1 eV off; no alloy or metallic compound was checked, and of magnetic compounds only two oxides, whose O vacancies were 0.3 and 0.9 eV too high."}, "notes": ["It is in a supercell of 66 atoms that repeats every 9.4 Å.", "An element's sites are numbered in the order in which the structure lists them.", "The values leave out spin–orbit coupling."], "caution": "Some of these results are doubtful; see the notes after them.", "values": {"formation_energy_with_its_atom_put_in_its_element_eV": 1.77, "the_same_with_no_atom_moved_eV": 4.25, "element_as": "bcc Ta (space group Im-3m)", "change_of_net_moment_muB": 0.0}, "structure": {"cell": {"a": 4.182, "c": 8.185}, "sites": [["Ba", "1a", 0, 0, 0], ["Ta", "2e", 0, 0.5, 0.5], ["Ta", "2h", 0.5, 0.5, 0.2553], ["O", "1b", 0, 0, 0.5], ["O", "1c", 0.5, 0.5, 0], ["O", "4i", 0, 0.5, 0.2411]], "relaxed_in": "r²SCAN", "starting_structure": "a calculated one from the Alexandria database"}, "ground_state": {"method": "r²SCAN", "program": "dft", "energy_above_hull_meV_per_atom": 18, "magnetic_order": "none"}, "notes_on_the_results": {"notes": ["Of the sites that DFT relaxed, the cheapest is Ta2. The energy with no atom moved is rough, since it adds the gain by relaxing as found on the relaxation's coarser k-points.", "Relaxing moves the nearest atoms: 5 O by 0.16 Å outwards on average.", "The final run's finer k-points raised the vacancy's energy by 0.11 eV, which is included. A learned potential (PET-OMat) gave DFT its first guesses, and found no other low minimum by pushing the atoms around this vacancy. Also relaxed: Ta1, 0.29 eV higher (its largest move is Ta's 0.10 Å). That comparison is only on the relaxation's coarser k-points.", "The crystal lies above a mixture that has elemental Ta, so Ta's chemical potential in it may be above the element's, which would raise the energy by as much."]}, "run_times": {"this_property": ["The learned potential PET-OMat, relaxations of a supercell with a vacancy (65 atoms, 2 defect positions): 42 s on 16 vCPUs (AMD EPYC).", "r²SCAN relaxation in a fixed cell, 3 runs (3×3×3 k-mesh): from 33 s to 69 s (both of those: 65 atoms, 7 steps) on 16 vCPUs (AMD EPYC), summing to 2.7 min.", "r²SCAN single point, 7 runs (65 atoms): from 23 s (3×3×3 k-mesh) to 2.3 min (180 k-points) on 16 vCPUs (AMD EPYC), summing to 6.8 min.", "r²SCAN single point, 2 runs (11 atoms): 9 s (162 k-points) and 36 s (1,080 k-points) on 4 vCPUs (AMD EPYC).", "Together these used 2.8 vCPU-hours.", "Its runs, timed or not, include those on the perfect crystal, but not any shared ones behind its element's energy."]}}